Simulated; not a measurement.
{"formula": "WMoO6", "space_group": "Amm2", "property": "surface energy and band edges", "of": {"face": "(0 1 1)", "terminations": ["O, with Mo at 1.72 Å beneath it as cut", "O, with W at 1.76 Å beneath it as cut"]}, "method": {"name": "r²SCAN on a slab", "program": "dft"}, "notes": ["The cut isn't flat, but goes round some atoms.", "The cut breaks 3.5 Mo–O (2.21 Å) and 3.5 W–O (2.16 Å) bonds per nm², for the two new faces together.", "The slab's two sides differ, so its energy and stress are their means, and any pair of numbers is in the order of the terminations.", "The slab is bare and stoichiometric. A learned potential (PET-OMat) chose its cut.", "The values leave out spin–orbit coupling.", "The remaining notes are on the crystal's structure and ground state.", "The gap in r²SCAN is typically 20 to 30% too narrow, by our tests."], "caution": "Some of these results are doubtful; see the notes after them.", "values": {"mean_surface_energy_J_per_m2": null, "ionisation_energy_eV": null, "electron_affinity_eV": null}, "structure": {"cell": {"a": 7.364, "b": 5.512, "c": 5.559}, "sites": [["W", "2a", 0, 0, 0], ["Mo", "2b", 0.5, 0, 0.1482], ["O", "4c", 0.2509, 0, 0.0693], ["O", "4d", 0, 0.2455, 0.7965], ["O", "4e", 0.5, 0.2443, 0.3425]], "relaxed_in": "r²SCAN", "starting_structure": "a calculated one from the Materials Project", "slab": {"atoms": 40, "thickness_A": 19.6, "surface_cell": {"a": 3.91, "b": 7.36, "gamma": 90.0}}}, "ground_state": {"method": "r²SCAN", "program": "dft", "energy_above_hull_meV_per_atom": 7, "magnetic_order": "none"}, "notes_on_the_results": {"notes": ["As cut, the slab has an electric field inside, from a polar cut or from charge that passes between its sides, and it wasn't relaxed. Another termination of this face needn't have one. Such a field tilts a slab's levels, and makes its energy depend on its thickness. So its figures are unreliable, and none is given as a value."], "on_the_method": {"known_error": "None applies, since it gives no value."}}, "run_times": {"this_property": ["The learned potential PET-OMat, first guess at the structure, which DFT may not use (8 atoms): 8 s on 4 vCPUs (AMD EPYC).", "The learned potential PET-OMat, screening and relaxations of candidate slabs, 5 runs (at most 128 atoms): from 88 s (1 face) to 10 min (12 faces) on 16 vCPUs (AMD EPYC), summing to 21 min.", "r²SCAN single point, 10 runs: from 20 s (8 atoms, 1,904 k-points) to 5.8 min (96 atoms, 49 k-points, cell with vacuum) on 16 vCPUs (AMD EPYC), summing to 12 min.", "r²SCAN single point, 9 runs: from 11 s (8 atoms, 126 k-points) to 50 s (32 atoms, 16 k-points, cell with vacuum) on 4 vCPUs (AMD EPYC), summing to 3.6 min.", "r²SCAN relaxation in a fixed cell, 5 runs (cell with vacuum): from 20 s (48 atoms, 9 k-points, 9 steps) to 36 s (48 atoms, 9 k-points, 8 steps) on 16 vCPUs (AMD EPYC), summing to 2.5 min.", "r²SCAN single point with band energies, 2 runs (48 atoms, cell with vacuum): 35 s (12 k-points, bands at 22 k-points) and 65 s (16 k-points, bands at 28 k-points) on 16 vCPUs (AMD EPYC).", "r²SCAN single point with band energies, 2 runs (8 atoms, bands at 1 k-point): 7 s (64 k-points) and 8 s (72 k-points) on 4 vCPUs (AMD EPYC).", "HSE06 single point with band energies (8 atoms, 72 k-points, bands at 2 k-points): 11 s on 16 vCPUs (AMD EPYC).", "HSE06 single point, 2 runs (32 atoms, cell with vacuum): 4.0 min (6 k-points) and 4.7 min (9 k-points) on 16 vCPUs (AMD EPYC).", "Together these used 12 vCPU-hours.", "These runs were for 5 cuts of its faces together."]}}